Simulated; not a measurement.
{"formula": "SnNb2O6", "space_group": "C2/c", "property": "relaxed structure and ground state", "method": {"name": "r²SCAN", "program": "ABINIT 10.8.3", "in_general": "The crystal is relaxed with density functional theory in ABINIT, a plane-wave PAW code, using r²SCAN, a meta-GGA functional, with spin. DFT starts from a learned potential's guess (PET-MAD or PET-OMat) where that lies near the starting structure, and from the starting structure too where the guess goes far. A few collinear magnetic orders are tried wherever a moment survives, and the relaxation keeps the starting symmetry unless such an order lowers it. All this is at 0 K, for perfectly ordered crystals, without zero-point energy, spin–orbit coupling, a Hubbard U or long-range dispersion forces. ABINIT's PAW files are the JTH set, which was made with PBE.", "caveats": ["With this program's PAW files, the formation energies of some oxides, nitrides and fluorides lay 0.04 to 0.07 eV per atom from another program's in tests."]}, "values": {"volume_Å3_per_atom": 13.02, "density_g_per_cm3": 5.68, "formation_energy_eV_per_atom": -2.591, "band_gap_eV": 1.91, "least_direct_gap_eV": 2.01, "magnetic_order": "none"}, "structure": {"cell": {"a": 17.167, "b": 4.89, "c": 5.583, "beta": 91.39}, "sites": [["Sn", "4e", 0, 0.2276, 0.25], ["Nb", "8f", 0.1699, 0.2407, 0.6744], ["O", "8f", 0.0728, 0.0808, 0.5936], ["O", "8f", 0.1436, 0.4609, 0.9265], ["O", "8f", 0.2191, 0.0607, 0.351]], "relaxed_in": "r²SCAN", "starting_structure": "a measured one from the Crystallography Open Database", "before_relaxation": {"space_group": "C2/c", "cell": {"a": 17.093, "b": 4.877, "c": 5.558, "beta": 90.85}, "sites": [["Sn", "4e", 0, 0.2405, 0.25], ["Nb", "8f", 0.1699, 0.2419, 0.6723], ["O", "8f", 0.0731, 0.0799, 0.5987], ["O", "8f", 0.1426, 0.4581, 0.9308], ["O", "8f", 0.2192, 0.0632, 0.3527]]}}, "measured": ["Measured at an unlisted temperature: a = 17.093 Å, b = 4.877 Å, c = 5.558 Å and β = 90.85° (Ercit and Černý, The Canadian Mineralogist 26, 899, 1988; COD 9004194). The relaxed volume is 1.1% larger. In the measured cell, the relaxed fractional coordinates put every atom within 0.07 Å of its measured place."], "notes_on_the_results": {"notes": ["Relaxed SnNb₂O₆: space group C2/c, 18 atoms in the primitive cell, 13.02 Å³ per atom, 5.68 g/cm³", "Neighbours: Sn has 4 O (2 at 2.16 and 2 at 2.37 Å) [SnO₄, all to one side, with angles of 76, 79, 91 and 145°]. Nb has 6 O at 1.84 to 2.20 Å [NbO₆ octahedron, uneven bonds, angles 77 to 101°]. O1 has 1 Nb at 1.89 Å and 2 Sn at 2.16 and 2.37 Å. O2 has 2 Nb at 1.84 and 2.05 Å (151° apart). O3 has 3 Nb (1 at 1.95, 1 at 2.15 and 1 at 2.20 Å). The shortest Nb–Nb distance is 3.41 Å, Sn–Sn 3.57 Å and Sn–Nb 3.71 Å.", "Formation energy: −2.591 eV per atom, from grey Sn (space group Fd-3m), bcc Nb (space group Im-3m) and O₂ molecules.", "Magnetism: no moments survive from a start with parallel spins.", "Band gap (r²SCAN): 1.91 eV, indirect, from the zone-boundary point k = (1, 0, 0) to a point near k = (0.98, 0.27, −0.14). The least direct gap is 2.01 eV, at a point near k = (0.99, 0.21, 0.05). Here k is in the reciprocal axes of the conventional cell."]}, "run_times": {"this_calculation": ["ABINIT, r²SCAN single point, 2 runs (18 atoms): 4.7 min (25 k-points, spin-polarised, light settings) and 9.3 min (100 k-points) on 16 vCPUs.", "The learned potential PET-OMat, finite-difference Hessian to precondition DFT's relaxation (18 atoms): 9 s on 4 vCPUs (Intel Xeon).", "ABINIT, r²SCAN relaxation (18 atoms, 25 k-points, 4 steps): 13 min on 16 vCPUs (AMD EPYC).", "ABINIT, r²SCAN single point with band energies (18 atoms, 36 k-points, bands at 132 k-points): 11 min on 16 vCPUs (AMD EPYC).", "Together these used 10 vCPU-hours."]}}